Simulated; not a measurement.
{"formula": "Y2Ti2O7", "space_group": "Cmc2_1", "property": "dielectric response", "method": {"name": "r²SCAN perturbation theory, at 0 K", "program": "dft", "known_error": "In our tests against measurements, in r²SCAN, electronic permittivities under 5, in transition metals' compounds, were typically 10% off (4 crystals), and static ones from 20 to 40 were 16% off (20, mostly measured at room temperature)."}, "notes": ["The indices and the reflectance, at normal incidence, hold well below the gap and above the vibrations, and the polarisability is by Clausius and Mossotti's relation. A single permittivity is a mean over directions, and the single index and the reflectance follow from the mean electronic permittivity. The principal indices are listed lowest first, and the birefringence is their spread.", "Tensors have x along a and y in the plane of a and b, and a Born tensor is that of the atom at its site's listed position, with a row for each direction of the field. An element's sites are numbered in the structure's order.", "The listed frequencies are harmonic, at Γ and transverse, with each degenerate set given once. Stability away from Γ wasn't calculated.", "The static permittivity is for a cell that keeps its shape, so it leaves out any part from a piezoelectric strain.", "The remaining notes are on the crystal's structure and ground state.", "In a wide-gap oxide of Ti, V, Nb, Ta, Mo or W, the gap in r²SCAN is typically 0 to 15% below the measured edge of absorption, by our tests."], "caution": "The crystal's structure or ground state is in some doubt; see the notes after the results.", "values": {"static_permittivity": 35.1, "electronic_permittivity": 4.81, "ionic_permittivity": 30.3, "refractive_index": 2.19, "principal_refractive_indices": [2.178, 2.181, 2.218], "birefringence": 0.04, "reflectance_below_the_gap": 0.14, "electronic_polarisability_Å3_per_formula_unit": 17.3, "static_permittivity_tensor": [[28.7, 0, 0], [0, 53.4, 0], [0, 0, 23.0]], "electronic_permittivity_tensor": [[4.92, 0, 0], [0, 4.76, 0], [0, 0, 4.74]], "born_charges_e": [{"site": "Y1", "mean": 3.94, "tensor": [[4.17, 0, 0], [0, 3.83, -0.24], [0, -0.58, 3.81]]}, {"site": "Y2", "mean": 4.19, "tensor": [[4.08, 0, 0], [0, 4.26, 0.49], [0, 0.26, 4.24]]}, {"site": "Ti1", "mean": 5.17, "tensor": [[5.84, 0, 0], [0, 4.95, 0.2], [0, -0.57, 4.72]]}, {"site": "Ti2", "mean": 4.79, "tensor": [[4.81, 0, 0], [0, 4.61, -0.51], [0, -0.13, 4.94]]}, {"site": "O1", "mean": -2.64, "tensor": [[-4.06, 0, 0], [0, -1.8, -0.02], [0, 0.02, -2.08]]}, {"site": "O2", "mean": -2.76, "tensor": [[-4.84, 0, 0], [0, -1.86, -0.07], [0, -0.3, -1.57]]}, {"site": "O3", "mean": -2.69, "tensor": [[-2.25, 0, 0], [0, -3.0, 0.24], [0, 0.5, -2.8]]}, {"site": "O4", "mean": -2.37, "tensor": [[-1.62, 0, 0], [0, -2.33, -0.77], [0, -0.96, -3.15]]}, {"site": "O5", "mean": -2.23, "tensor": [[-1.35, 0, 0], [0, -3.29, -1.06], [0, -0.99, -2.04]]}, {"site": "O6", "mean": -2.76, "tensor": [[-2.45, 0, 0], [0, -2.83, 0.87], [0, 0.73, -3.0]]}, {"site": "O7", "mean": -2.64, "tensor": [[-2.32, 0, 0], [0, -2.53, 0.85], [0, 0.78, -3.06]]}], "infrared_active_frequencies_cm-1": [52, 75, 76, 90, 106, 127, 146, 155, 155, 168, 177, 193, 197, 203, 220, 226, 233, 253, 255, 268, 295, 296, 301, 316, 324, 338, 369, 376, 386, 387, 398, 399, 444, 448, 453, 456, 463, 490, 494, 517, 545, 567, 582, 611, 629, 632, 638, 669, 752, 776, 844, 888], "permittivity_that_each_adds": [6.87, 2.14, 0.4, 4.32, 0.49, 0.06, 1.15, 1.48, 0.45, 0.2, 0.42, 1.69, 0.38, 0.56, 0.22, 0.04, 0.09, 0.11, 0.51, 0.02, 0.02, 1.03, 0.02, 2.47, 0.03, 0.03, 0.1, 0.58, 0.25, 0.78, 0.38, 0.52, 0.02, 0.28, 0.19, 0.23, 0.38, 0.0, 0.11, 0.0, 0.3, 0.2, 0.15, 0.03, 0.01, 0.27, 0.07, 0.03, 0.06, 0.05, 0.07, 0.01], "other_optical_frequencies_cm-1": [93, 110, 143, 187, 258, 284, 324, 401, 442, 579, 616], "highest_polar_longitudinal_frequency_cm-1": 897}, "measured": ["Measured on Y2Ti2O7 (Fd-3m): refractive index 2.34 (quoted bulk value)."], "structure": {"cell": {"a": 3.704, "b": 25.003, "c": 5.611}, "sites": [["Y", "4a", 0, 0.0472, 0], ["Y", "4a", 0, 0.206, 0.4433], ["Ti", "4a", 0, 0.3377, 0.5011], ["Ti", "4a", 0, 0.4338, 0.0271], ["O", "4a", 0, 0.046, 0.5845], ["O", "4a", 0, 0.1476, 0.0683], ["O", "4a", 0, 0.2771, 0.707], ["O", "4a", 0, 0.2982, 0.235], ["O", "4a", 0, 0.3711, 0.8945], ["O", "4a", 0, 0.4113, 0.3652], ["O", "4a", 0, 0.4789, 0.7551]], "relaxed_in": "r²SCAN", "starting_structure": "a guess, made by putting other elements into another crystal's structure, and relaxing or resizing it with learned potentials"}, "ground_state": {"method": "r²SCAN", "program": "dft", "energy_above_hull_meV_per_atom": 61, "magnetic_order": "none"}, "notes_on_the_results": {"notes": ["Of the 30.3 that the ions add to the mean permittivity, 6.87 comes from the vibration at 52 cm⁻¹ (kinetic energy 38% O, 34% Y and 28% Ti), 4.32 from that at 90 cm⁻¹ (55% Y, 28% O and 17% Ti) and 2.47 from that at 316 cm⁻¹ (55% O and 45% Ti). The polar vibrations' mean frequency, weighted by what each adds and taken over inverse squares, is 88 cm⁻¹.", "The lowest optical vibration's kinetic energy is 38% O, 34% Y and 28% Ti, and the highest one's 76% O and 23% Ti.", "The remaining notes are on the crystal's structure and ground state.", "The crystal lies 61 meV per atom above another structure of this formula, one built by analogy with a form of Nd₂Ti₂O₇, in space group P2_1.", "Another structure of this formula, a measured one (COD 4030878) in space group Fd-3m, lies 52 meV per atom below the crystal."]}, "run_times": {"this_property": ["r²SCAN DFPT Γ-point phonons, permittivity and Born charges with their ground state (22 atoms, 48 k-points, further k-points of its own for the field's response): 82 s on 16 vCPUs (Intel Xeon).", "r²SCAN DFPT Γ-point phonons with their ground state (22 atoms, 160 k-points): 3.1 min on 16 vCPUs (Intel Xeon).", "Together these used 71 vCPU-minutes."]}}